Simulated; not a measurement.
{"formula": "Ta3Nb4Rh", "space_group": "P4/mmm", "property": "plasma frequency and Fermi velocity", "method": {"name": "r²SCAN", "program": "The DFT code and BoltzTraP2 26.3.1", "known_error": "In our tests on 28 metals, its plasma frequencies missed the measured ones by 13% in the median and were mostly too high, most of all in the magnets Fe and FeSn, at 1.7 and 2.6 times the measured."}, "notes": ["BoltzTraP2 interpolated the bands from 360 irreducible k-points. The sums over the Fermi surface are at 300 K, without spin–orbit coupling. The plasma frequency is Drude's, unscreened. All electrons are taken to have one mean free path λ, which isn't calculated. Correlations that make electrons heavier are left out."], "values": {"plasma_frequency_eV": 5.73, "rms_fermi_velocity_1e5_m_per_s": 4.71, "resistivity_times_mean_free_path_1e-16_ohm_m2": 7.77, "lowest_plasma_frequency_eV": 4.46, "highest_plasma_frequency_eV": 6.26, "resistivity_times_mean_free_path_along_best_axis_1e-16_ohm_m2": 6.42, "resistivity_times_mean_free_path_along_worst_axis_1e-16_ohm_m2": 13.4}, "structure": {"cell": {"a": 3.272, "c": 13.044}, "sites": [["Ta", "1a", 0, 0, 0], ["Ta", "2g", 0, 0, 0.2541], ["Nb", "2h", 0.5, 0.5, 0.1297], ["Nb", "2h", 0.5, 0.5, 0.3807], ["Rh", "1b", 0, 0, 0.5]], "relaxed_in": "r²SCAN", "starting_structure": "a calculated one from the Alexandria database"}, "ground_state": {"method": "r²SCAN", "program": "dft", "energy_above_hull_meV_per_atom": 68, "magnetic_order": "none"}, "notes_on_the_results": {"notes": ["The plasma frequency is 6.26 eV in the ab plane and 4.46 along c, with a root mean square of 5.73. On their own k-mesh, these sums have 0.99 states per eV and atom at the Fermi level.", "The resistivity times λ is 6.42 × 10⁻¹⁶ Ω m² in the ab plane and 13.4 along c, with a harmonic mean of 7.77."]}, "run_times": {"this_property": ["r²SCAN single point with band energies, 2 runs (8 atoms, 288 k-points): 21 s (bands at 70 k-points) and 27 s (bands at 156 k-points) on 4 vCPUs (Intel Xeon).", "r²SCAN single point with band energies, 3 runs (8 atoms, 288 k-points): from 17 s to 18 s (both of those: bands at 320 k-points) on 16 vCPUs (Intel Xeon), summing to 53 s.", "BoltzTraP2, band interpolation and Boltzmann transport, 3 runs (8 atoms, 9 bands): from 6 s (70 irreducible k-points) to 7 s (360 irreducible k-points) on 4 vCPUs (Intel Xeon), summing to 20 s.", "Together these used 19 vCPU-minutes."]}}